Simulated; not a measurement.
{"formula": "SrNi2F6", "space_group": "P-31m", "property": "surface energy and band edges", "of": {"face": "(1 1 -2 0)", "termination": "2 F, with F at 0.24 Å beneath it as cut"}, "method": {"name": "r²SCAN+U (U = 2.4 eV on Ni) on a slab, with HSE06 for the band edges that are marked so", "program": "dft", "known_error": "Magnets with a gap are untested, and on ten faces of other crystals ionisation energies were on average 0.8 eV too low in r²SCAN and 0.4 eV off in HSE06, and up to 1.7 and 1.1 too low. No slab in those tests had a U."}, "notes": ["The slab was started in the crystal's magnetic order, and no other was tried at the face.", "The band edges are the crystal's own, and leave out the face's states in the gap.", "The moments are sizes, for each element's outermost atoms, however deep those lie. Each is within a sphere whose radius is about 0.4 of its atom's shortest bond, so a change in that bond at the face changes the value by that alone.", "The cut breaks 8.4 Ni–F (2.01 Å) and 4.2 Sr–F (2.43 Å) bonds per nm², for the two new faces together.", "With a U, the d or f electrons at a face may have several states, and no other was sought.", "The slab is bare and stoichiometric. A learned potential (PET-OMat) chose its cut and starting positions, from which r²SCAN+U relaxed it, with its middle held. A reconstruction may have been missed.", "The remaining notes are on the crystal's structure and ground state.", "In our tests on five chlorides and bromides, the gap in r²SCAN with a U was up to 1.5 eV too narrow. We have tested no fluoride, whose gap may be several eV too narrow.", "r²SCAN+U can choose the wrong magnetic order, or give one to a crystal that really has none."], "caution": "The crystal's structure or ground state is in some doubt; see the notes after the results.", "values": {"surface_energy_J_per_m2": 0.75, "ionisation_energy_eV": 7.93, "electron_affinity_eV": 2.7, "ionisation_energy_hse06_eV": 8.49, "electron_affinity_hse06_eV": 2.16, "gap_at_face_eV": 4.3, "filled_surface_states_above_valence_top_eV": 0.44, "empty_surface_states_below_conduction_bottom_eV": 0.5, "tensile_surface_stress_averaged_over_directions_N_per_m": 0.3, "outer_atoms_move_out_from_slab_middle_A": {"F": -0.13}, "moment_within_spheres_of_topmost_atoms_μB": {"Ni": 1.7}, "their_moment_within_spheres_in_the_crystal_μB": {"Ni": 1.75}}, "structure": {"cell": {"a": 5.247, "c": 5.24}, "sites": [["Sr", "1a", 0, 0, 0], ["Ni", "2d", "1/3", "2/3", 0.5], ["F", "6k", 0.3637, 0, 0.2884]], "relaxed_in": "r²SCAN+U (U = 2.4 eV on Ni)", "starting_structure": "a calculated one from the Alexandria database", "slab": {"atoms": 54, "thickness_A": 15.7, "surface_cell": {"a": 5.24, "b": 9.09, "gamma": 90.0}}}, "ground_state": {"method": "r²SCAN+U", "program": "dft", "energy_above_hull_meV_per_atom": 14, "magnetic_order": "ferromagnetic", "kind_of_order_is_decided_in_this_method": false}, "notes_on_the_results": {"notes": ["The remaining notes are on the crystal's structure and ground state.", "The magnetic order is undecided, since the lowest states are too close to rank with confidence.", "The gap depends on the order: in r²SCAN+U and on the same k-points, another state, with opposed spins and no net moment, has a gap that is 0.07 eV wider."]}, "run_times": {"this_property": ["The learned potential PET-OMat, first guess at the structure, which DFT may not use (9 atoms): 8 s on 4 vCPUs (Intel Xeon).", "The learned potential PET-OMat, screening and relaxations of candidate slabs, 3 runs (at most 96 atoms): from 66 s (1 face) to 5.6 min (12 faces) on 16 vCPUs, summing to 7.9 min.", "r²SCAN+U relaxation in a fixed cell, 8 runs (spin-polarised, cell with vacuum): from 26 s (27 atoms, 16 k-points, 4 steps) to 1.9 min (90 atoms, 8 k-points, 3 steps) on 16 vCPUs (Intel Xeon), summing to 9.1 min.", "r²SCAN+U single point, 12 runs (spin-polarised, cell with vacuum): from 19 s (27 atoms, 6 k-points) to 2.8 min (90 atoms, 8 k-points) on 16 vCPUs (Intel Xeon), summing to 11 min.", "r²SCAN+U single point, 5 runs (spin-polarised): from 17 s (9 atoms, 96 k-points) to 42 s (18 atoms, 48 k-points) on 4 vCPUs (Intel Xeon), summing to 2.4 min.", "r²SCAN+U single point with band energies, 4 runs (spin-polarised, cell with vacuum): from 1.9 min (54 atoms, 12 k-points, bands at 18 k-points) to 5.7 min (90 atoms, 8 k-points, bands at 22 k-points) on 16 vCPUs (Intel Xeon), summing to 13 min.", "r²SCAN+U single point with band energies (9 atoms, 4×4×4 k-mesh, bands at 1 k-point, spin-polarised): 10 s on 4 vCPUs (Intel Xeon).", "HSE06 single point with band energies (9 atoms, 4×4×4 k-mesh, bands at 3 k-points, spin-polarised): 32 s on 16 vCPUs (AMD EPYC).", "HSE06 single point, 4 runs (spin-polarised, cell with vacuum): from 2.1 min (27 atoms, 9 k-points) to 5.3 min (54 atoms, 6 k-points) on 16 vCPUs (Intel Xeon), summing to 14 min.", "Together these used 15 vCPU-hours.", "These runs were for 4 cuts of its faces together."]}}